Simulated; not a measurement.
{"formula": "FeTe2", "space_group": "Pnnm", "property": "relaxed structure and ground state", "method": {"name": "B3LYP", "program": "dft", "in_general": "The crystal is relaxed with density functional theory in a plane-wave PAW code, using B3LYP, a hybrid functional that was fitted to molecules, with a fifth of exact exchange, with spin. DFT starts from a learned potential's guess (PET-MAD or PET-OMat) where that lies near the starting structure, and from the starting structure too where the guess goes far. A few collinear magnetic orders are tried wherever a moment survives, and the relaxation keeps the starting symmetry unless such an order lowers it. All this is at 0 K, for perfectly ordered crystals, without zero-point energy, spin–orbit coupling, a Hubbard U or long-range dispersion forces. Here r²SCAN relaxes each crystal first and searches its magnetic orders. B3LYP then relaxes it again on a coarser k-mesh, and its energy is corrected to the usual mesh by the change that r²SCAN shows between the two. In HSE06, where we tested it, that leaves an error of about 2 meV per atom in an insulator, and up to 20 in a metal. Where both functionals give a crystal no moments and a gap of over 0.15 eV, and r²SCAN shows that the coarser mesh displaces its structure, that is corrected in the same way.", "caveats": ["If this gap lies between the filled and the empty d levels of Fe, a hybrid may overstate it, since in pyrite HSE06 sets such levels over 1 eV farther apart than GW does (Zhang and Jiang, 2021, Front. Chem. 9, 747972).", "Spin–orbit coupling, which is left out, may narrow this gap. In our tests on 257 tellurides, pooled over methods from PBE and r²SCAN to hybrids and G₀W₀, it took 0.2 eV off the gap in the median, and up to 0.6."]}, "structure": {"cell": {"a": 5.351, "b": 6.423, "c": 3.991}, "sites": [["Fe", "2a", 0, 0, 0], ["Te", "4g", 0.2146, 0.3694, 0]], "relaxed_in": "B3LYP", "starting_structure": "a calculated one from the Materials Project", "before_relaxation": {"space_group": "Pnnm", "cell": {"a": 5.244, "b": 6.243, "c": 3.874}, "sites": [["Fe", "2a", 0, 0, 0], ["Te", "4g", 0.2243, 0.3628, 0]]}}, "values": {"volume_Å3_per_atom": 22.86, "density_g_per_cm3": 7.53, "formation_energy_eV_per_atom": 0.035, "band_gap_eV": 1.81, "least_direct_gap_eV": 2.2, "magnetic_order": "none"}, "notes_on_the_results": {"notes": ["Relaxed FeTe₂: space group Pnnm, 6 atoms in the primitive cell, 22.86 Å³ per atom, 7.53 g/cm³", "Neighbours: Fe has 6 Te (2 at 2.64 and 4 at 2.65 Å) [FeTe₆ octahedron, angles 82 to 98°]. Te has 3 Fe (1 at 2.64 and 2 at 2.65 Å) and 1 Te at 2.84 Å. The shortest Fe–Fe distance is 3.99 Å.", "Formation energy: 0.035 eV per atom, from ferromagnetic bcc Fe (space group Im-3m) and trigonal Te (space group P3_121).", "Magnetism: no moments. No lower state with moments came from a search in r²SCAN, or from a start with high spins in B3LYP.", "r²SCAN had relaxed the crystal to 21.19 Å³ per atom.", "Band gap (B3LYP): 1.81 eV, indirect, from a point near k = (0.33, 0, 0) to the zone-boundary point k = (0, 0.5, 0). The least direct gap is 2.20 eV, at a point near k = (0.25, 0, 0). If this gap lies between the filled and the empty d levels of Fe, a hybrid may overstate it, since in pyrite HSE06 sets such levels over 1 eV farther apart than GW does (Zhang and Jiang, 2021, Front. Chem. 9, 747972). Spin–orbit coupling, which is left out, may narrow this gap. In our tests on 257 tellurides, pooled over methods from PBE and r²SCAN to hybrids and G₀W₀, it took 0.2 eV off the gap in the median, and up to 0.6. On this structure r²SCAN's gap is 0.51 eV, from a point near k = (0.33, 0, 0) to the zone-boundary point k = (0, 0.5, 0.5), and its least direct gap is 1.13 eV. Here k is in the reciprocal axes of the conventional cell."]}, "run_times": {"this_calculation": ["The learned potential PET-OMat, first guess at the structure, which DFT may not use (6 atoms): 9 s on 4 vCPUs (AMD EPYC).", "r²SCAN single point, 12 runs: from 5 s (6 atoms, 90 k-points) to 41 s (12 atoms, 5×5×5 k-mesh, spin-polarised, light settings) on 4 vCPUs (Intel Xeon), summing to 3.2 min.", "r²SCAN single point, 3 runs (spin-polarised): from 8 s (12 atoms, 112 k-points, light settings) to 19 s (12 atoms, 120 k-points, light settings) on 16 vCPUs, summing to 44 s.", "r²SCAN relaxation (6 atoms, 144 k-points, 6 steps): 14 s on 4 vCPUs (Intel Xeon).", "r²SCAN relaxation (6 atoms, 280 k-points, spin-polarised, 7 steps): 16 s on 16 vCPUs (Intel Xeon).", "B3LYP single point, 3 runs (6 atoms): from 10 s (128 k-points) to 30 s (90 k-points, spin-polarised) on 16 vCPUs, summing to 56 s.", "B3LYP single point, 2 runs (6 atoms, 90 k-points): 37 s and 1.8 min (spin-polarised) on 16 vCPUs (AMD EPYC).", "PBEsol+U single point, 6 runs (6 atoms, 24 k-points, spin-polarised): 6 to 16 s each on 4 vCPUs (Intel Xeon), summing to 61 s.", "PBEsol+U search for the lowest filling of the orbitals (6 atoms, 24 k-points, spin-polarised, light settings): 17 s on 4 vCPUs (Intel Xeon).", "B3LYP relaxation (6 atoms, 90 k-points, 6 steps): 31 s on 16 vCPUs (AMD EPYC).", "r²SCAN single point with band energies, 3 runs (6 atoms, 160 k-points): from 7 s (bands at 24 k-points) to 11 s (bands at 177 k-points) on 4 vCPUs (Intel Xeon), summing to 27 s.", "B3LYP single point with band energies (6 atoms, 128 k-points, bands at 6 k-points): 17 s on 16 vCPUs (AMD EPYC).", "Together these used 1.7 vCPU-hours."]}}